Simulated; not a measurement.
{"formula": "Mg", "space_group": "P6_3/mmc", "property": "the phonon spectrum, its stability, and the vibrational entropy and zero-point energy", "method": {"name": "harmonic phonons, starting from the crystal as relaxed in r²SCAN", "program": "dft", "settings": {"functional": "r2SCAN"}, "run_in": "r²SCAN", "by_quantity": ["standard entropy: r²SCAN, harmonic, at 298 K", "heat capacity: r²SCAN, harmonic, at constant volume, at 298 K", "highest phonon at Γ without LO–TO splitting: r²SCAN, harmonic"], "in_general": "Force constants come from frozen waves, after relaxing the crystal again if the functional is another, and the LO–TO splitting from Born charges. Anharmonicity is left out, so a structure that heat keeps stable can have imaginary modes. Soft modes depend strongly on the cell, and therefore on the functional. Nine in ten simple crystals' entropies lie within 6% of measured ones (76 tests; CRC Handbook; Robie and Hemingway, 1995). The DFT code gives the forces and Born charges. Our own scripts find the force constants and frequencies at the calculated wavevectors. phonopy interpolates between them, and the scripts sum over its modes."}, "notes": ["Harmonic phonons with r²SCAN, by frozen waves at 8 distinct wavevectors, interpolated by phonopy from a superlattice that is at least 10 Å across. The electrons are smeared by 0.15 eV, which weakens any anomaly that comes from the Fermi surface.", "Dispersion: every mode's frequency in cm⁻¹ along three lines from Γ, in the reciprocal axes of the conventional cell, up to the wave that doubles the primitive cell. A point with * is interpolated."], "values": {"has_no_imaginary_phonon_by_r²SCAN": true, "lowest_optical_phonon_at_Γ_(negative_if_imaginary)_by_r²SCAN_in_cm⁻¹": 134, "highest_phonon_at_Γ_without_the_LO_shift_by_r²SCAN_in_cm⁻¹": 264, "lowest_phonon_among_the_waves_that_double_the_cell_(negative_if_imaginary)_by_r²SCAN_in_cm⁻¹": 101, "most_imaginary_phonon_(negative_or_0_if_there_is_none)_by_r²SCAN_in_cm⁻¹": 0, "top_of_the_phonon_spectrum_by_r²SCAN_in_cm⁻¹": 264, "mean_phonon_frequency_by_r²SCAN_in_cm⁻¹": 181, "ratio_of_the_lowest_phonon_gap's_upper_edge_to_its_lower_(1_if_there_is_no_gap)_by_r²SCAN": 1, "zero-point_energy_by_r²SCAN_in_meV_per_atom": 33.7, "vibrational_entropy_at_298_K_by_r²SCAN_in_J/(K·mol_of_atoms)": 30.2, "harmonic_heat_capacity_at_298_K_by_r²SCAN_in_J/(K·mol_of_atoms)": 23.3}, "structure": {"cell": {"a": 3.18, "c": 5.156}, "sites": [["Mg", "2c", "1/3", "2/3", 0.25]], "relaxed_in": "r²SCAN", "starting_structure": "a measured one from the Crystallography Open Database"}, "notes_on_the_results": {"notes": ["Stability: no mode is imaginary at the wavevectors that were calculated, and the interpolation finds none between them, though it can miss a weak instability to a uniform strain.", "At Γ the optical modes are at 134 (×2) and 264 cm⁻¹. No mode elsewhere is higher.", "On the zone's boundary, where a wave doubles the cell, the lowest mode at each point is 101 cm⁻¹ at A, 132 cm⁻¹ at M and 168 cm⁻¹ at L. The softest moves the atoms mostly perpendicular to c.", "The spectrum has no gap wider than 6 cm⁻¹.", "The mean frequency is 181 cm⁻¹. At 298 K the root-mean-square displacement along one axis, averaged over all directions, is 0.117 Å.", "The zero-point energy is 33.7 meV per atom, and the vibrational free energy, with it, is −11 meV per atom at 298 K, −135 at 600 K and −358 at 1000 K. At 298 K the entropy is 30.2 and the heat capacity at constant volume 23.3 J/(K·mol of atoms), which is 93% of 3R. These leave out anharmonicity, thermal expansion and the electrons' part.", "Along (ζ, 0, 0), ζ = 0: 0 (×3), 134 (×2), 264; ζ = 1/8*: 51, 52, 91, 146, 159, 260; ζ = 1/4: 93, 95, 169, 170, 205, 246; ζ = 3/8*: 122, 127, 192, 221, 227, 239; ζ = 1/2: 132, 142, 200, 215, 240, 250.", "Along (ζ, ζ, 0), ζ = 0: as above; ζ = 1/6*: 107, 118, 158, 202, 213, 240; ζ = 1/4: 147, 167, 190, 213, 231, 239; ζ = 1/3*: 181 (×2), 205, 210 (×2), 243; ζ = 1/2: 132, 142, 200, 215, 240, 250.", "Along (0, 0, ζ), ζ = 0: as above; ζ = 1/8*: 29 (×2), 53, 132 (×2), 259; ζ = 1/4*: 57 (×2), 103, 126 (×2), 245; ζ = 3/8*: 81 (×2), 116 (×2), 149, 221; ζ = 1/2: 101 (×4), 189 (×2)."]}, "run_times": {"this_calculation": ["r²SCAN single point (2 atoms, 6,048 k-points): 3 s on 4 vCPUs (Intel Xeon).", "r²SCAN single point, 9 runs: from 9 s (2 atoms, 6,048 k-points) to 45 s (8 atoms, 1,512 k-points) on 16 vCPUs (Intel Xeon), summing to 4.3 min.", "phonopy, phonon spectrum and thermal properties from given force constants (2 atoms): 1 s on 4 vCPUs (Intel Xeon).", "phonopy, phonon dispersion from given force constants (2 atoms): 1 s on 4 vCPUs (Intel Xeon).", "Together these used 69 vCPU-minutes."]}}